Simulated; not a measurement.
{"material": "amorphous Ta₆₁Si₃₉ oxide", "family": "amorphous high-κ oxides", "design": {"base": "Ta", "second": "Si", "second_percent": 39, "third": null, "third_percent": 0, "fourth": null, "fourth_percent": 0, "nitrogen": 0}, "nominal_atomic_percent": {"O": 69.74, "Si": 11.8, "Ta": 18.46}, "method": "One cell of this glass, which learned potentials quenched from the melt and DFT then relaxed. One cell's values scatter about the glass's. Springs kept the hot anions from pairing. So fast a quench leaves more disorder than a real glass has, and the composition may really crystallise or unmix. VASP then calculated the cells in r²SCAN+rVV10 at one k-point, without spin. A cell counts as relaxed if no force is over 0.15 eV/Å. A learned potential proposes how the ions follow a strain or a field, and directions in which it slides are pinned. That can leave one cell's modulus a fifth too high. The moduli are Voigt's averages, an upper bound. Neighbours are counted within 1.32 times the cation's usual distance to its three nearest anions, and their means are over the cations. The mean bond length averages each kind of bond's median. The formation energy is from the elements' crystals and molecules, whose runs had their own cutoff and k-meshes, with no correction. The electrons' responses are plain r²SCAN's. The spectrum is of independent electrons on a finer mesh, with the empty bands raised by HSE06's shift. Tauc's line is fitted where α is 30,000 to 200,000 per cm, and no gap is given where it ends well below the cells' lowest transitions. The index is at 633 nm, from ε∞ in a finite field, with that spectrum's dispersion.", "check_against_measurements": {"summary": "Against measurements on dense films and bulk glasses of oxides and oxynitrides, this method's mean error, and its root-mean-square error in a change, were: density 1% low and 5% (45 cases); Young's modulus 18% low and 21% (29 cases); index 1% high and 3% (34 cases); dielectric constant κ 3% low and 37% (76 cases); Tauc gap 13% low and 23% (31 cases, and 1 with no value). Over amorphous materials of all sorts, they were 1% high and 2% for 50 bond lengths, and 1% high and 13% for 53 coordination numbers. No formation energy or thermal conductivity was compared.", "properties": {"density": {"bar": "met", "least_change_taken_as_resolved": "12%"}, "Young's modulus": {"bar": "missed, with an error in a change of 21% (23% among films), against a bar of 11% and 64% for predicting no change", "least_change_taken_as_resolved": "26%"}, "refractive index": {"bar": "missed, with an error in a change of 4.1% among films, against a bar of 3.5% and 19% for predicting no change", "least_change_taken_as_resolved": "7%"}, "dielectric constant κ": {"bar": "missed, with an error in a change of 37% (45% among films), against a bar of 15% and 90% for predicting no change", "least_change_taken_as_resolved": "57%"}, "Tauc gap": {"bar": "missed, with an error in a change of 23%, against a bar of 9% and 39% for predicting no change", "least_change_taken_as_resolved": "26%"}, "mean bond length": {"bar": "missed, with an error in a change of 2.7% among films, against a bar of 2% and 22% for predicting no change", "least_change_taken_as_resolved": "4%"}, "mean coordination number": {"bar": "missed, with an error in a change of 13% (15% among films), against a bar of 10% and 69% for predicting no change", "least_change_taken_as_resolved": "17%"}}}, "atoms_in_the_cell": {"O": 69, "Si": 12, "Ta": 18}, "density_g_per_cm3": 5.579, "youngs_modulus_gpa": 90.903, "mean_coordination": 4.933, "mean_bond_length_angstrom": 1.838, "formation_energy_ev_per_atom": -3.006, "static_dielectric_constant": 11.005, "refractive_index": 1.871, "tauc_gap_ev": 4.864, "bulk_modulus_gpa": 55.27, "shear_modulus_gpa": 37.077, "electronic_dielectric_constant": 3.384, "hse06_gap_between_levels_at_gamma_ev": 4.776, "failures": [], "structure_from_the_learned_potential": {"cubic_cell_side_angstrom": 11.244, "positions_angstrom": {"O": [[4.211, 7.225, 7.829], [8.785, 4.655, 10.523], [8.997, 7.707, 6.788], [6.734, 5.897, 0.895], [4.918, 7.868, 4.955], [7.767, 2.513, 0.562], [2.76, 3.495, 4.969], [1.357, 1.364, 9.684], [2.167, 5.585, 8.071], [1.753, 9.907, 10.07], [5.18, 1.269, 1.998], [7.064, 3.499, 8.799], [2.533, 5.647, 2.022], [0.386, 9.267, 1.458], [8.853, 9.453, 0.095], [2.054, 0.669, 5.26], [6.615, 5.93, 9.554], [7.576, 8.562, 1.952], [0.385, 3.571, 8.257], [4.306, 4.885, 6.585], [0.245, 5.65, 9.869], [3.227, 9.283, 1.217], [2.953, 8.906, 5.885], [5.434, 2.323, 10.504], [6.583, 8.184, 10.72], [1.691, 7.232, 0.15], [2.755, 6.255, 5.032], [4.115, 9.999, 8.561], [0.53, 8.804, 7.194], [2.067, 2.704, 2.657], [3.73, 1.685, 8.64], [11.006, 5.973, 7.256], [9.55, 10.51, 2.518], [9.736, 1.274, 4.233], [3.76, 0.203, 11.095], [4.837, 4.178, 1.234], [8.594, 5.383, 7.963], [0.166, 4.101, 0.884], [7.283, 0.994, 5.396], [5.421, 9.74, 2.923], [10.793, 10.953, 5.928], [0.962, 9.459, 4.26], [10.021, 1.919, 1.754], [3.148, 0.058, 2.834], [7.461, 8.759, 4.882], [4.748, 4.89, 4.0], [10.919, 8.147, 9.768], [8.47, 10.302, 6.764], [10.351, 7.092, 0.752], [9.068, 4.658, 2.116], [4.377, 4.59, 9.0], [2.729, 8.141, 3.233], [0.61, 0.33, 2.741], [6.535, 8.601, 7.338], [10.495, 11.135, 8.948], [5.212, 10.682, 6.199], [6.768, 3.523, 2.701], [9.216, 5.5, 5.386], [4.444, 6.814, 11.106], [4.985, 7.096, 2.417], [6.283, 10.477, 0.536], [9.748, 7.625, 3.245], [9.69, 1.816, 7.278], [11.231, 5.109, 3.526], [4.737, 1.547, 4.703], [10.05, 2.384, 10.301], [7.322, 6.31, 3.512], [1.751, 10.938, 7.741], [5.689, 2.0, 7.107]], "Si": [[3.766, 5.666, 7.917], [7.29, 9.228, 0.446], [6.087, 6.654, 10.882], [0.179, 6.979, 10.786], [10.261, 0.718, 2.792], [3.283, 7.758, 4.722], [0.638, 5.171, 8.365], [7.803, 4.857, 9.253], [9.455, 6.155, 6.871], [5.737, 0.954, 5.878], [7.887, 8.836, 6.465], [3.621, 4.859, 5.134]], "Ta": [[9.108, 0.682, 5.943], [9.78, 8.787, 1.664], [9.373, 5.832, 3.544], [0.357, 9.651, 8.901], [9.425, 3.416, 0.642], [6.288, 8.205, 3.507], [4.606, 10.788, 1.433], [3.251, 7.297, 1.247], [5.956, 2.675, 1.068], [5.953, 5.175, 2.553], [2.894, 0.198, 9.396], [2.971, 1.73, 4.13], [4.697, 9.025, 7.126], [10.972, 1.858, 8.872], [1.673, 9.967, 2.634], [1.222, 4.35, 2.329], [5.232, 2.918, 8.735], [1.194, 10.185, 6.047]]}}, "structure_relaxed_by_dft": {"cubic_cell_side_angstrom": 11.182, "positions_angstrom": {"O": [[4.219, 7.11, 7.659], [8.751, 4.711, 10.541], [8.986, 7.706, 6.784], [6.743, 5.939, 0.921], [4.892, 7.858, 4.947], [7.737, 2.561, 0.587], [2.529, 3.633, 4.523], [1.34, 1.351, 9.715], [2.16, 5.589, 8.154], [1.742, 9.819, 9.97], [4.998, 1.305, 2.053], [7.05, 3.509, 8.83], [2.585, 5.558, 2.073], [0.375, 9.186, 1.392], [8.82, 9.402, 0.058], [1.994, 0.714, 5.175], [6.615, 5.982, 9.513], [7.547, 8.545, 1.937], [0.458, 3.51, 8.156], [4.052, 4.646, 6.521], [0.186, 5.524, 9.851], [3.237, 9.209, 1.184], [2.921, 8.915, 5.827], [5.405, 2.22, 10.464], [6.445, 8.238, 10.708], [1.654, 7.121, 0.186], [2.71, 6.269, 5.037], [4.03, 9.934, 8.45], [0.541, 8.757, 7.137], [2.136, 2.509, 2.397], [3.679, 1.7, 8.531], [10.981, 5.935, 7.223], [9.495, 10.444, 2.51], [9.714, 1.328, 4.18], [3.746, 0.175, 10.994], [4.889, 4.192, 1.175], [8.584, 5.378, 7.967], [0.193, 4.115, 1.05], [7.219, 0.98, 5.236], [5.397, 9.675, 2.872], [10.659, 10.848, 5.814], [0.917, 9.35, 4.217], [9.99, 1.874, 1.682], [3.146, 11.136, 2.862], [7.438, 8.744, 4.878], [4.759, 4.919, 4.016], [10.856, 8.036, 9.71], [8.389, 10.309, 6.773], [10.244, 7.009, 0.766], [8.992, 4.601, 2.188], [4.432, 4.562, 8.93], [2.71, 8.083, 3.19], [0.63, 0.306, 2.715], [6.511, 8.553, 7.329], [10.393, 11.069, 8.948], [5.182, 10.607, 6.097], [6.69, 3.446, 2.76], [9.13, 5.461, 5.408], [4.411, 6.737, 11.028], [4.964, 7.053, 2.412], [6.319, 10.565, 0.566], [9.719, 7.594, 3.268], [9.633, 1.83, 7.22], [0.026, 5.052, 3.605], [4.652, 1.653, 4.762], [10.001, 2.462, 10.204], [7.29, 6.314, 3.526], [1.634, 10.985, 7.669], [5.783, 1.891, 7.136]], "Si": [[3.73, 5.572, 7.845], [7.258, 9.258, 0.445], [6.058, 6.668, 10.847], [0.148, 6.869, 10.75], [10.22, 0.709, 2.758], [3.256, 7.749, 4.691], [0.639, 5.109, 8.344], [7.784, 4.877, 9.258], [9.427, 6.146, 6.864], [5.711, 0.945, 5.827], [7.862, 8.824, 6.463], [3.511, 4.842, 5.015]], "Ta": [[9.032, 0.719, 5.873], [9.711, 8.712, 1.656], [9.411, 5.782, 3.578], [0.307, 9.57, 8.85], [9.435, 3.438, 0.666], [6.29, 8.157, 3.497], [4.588, 10.731, 1.411], [3.239, 7.215, 1.246], [5.927, 2.638, 1.088], [5.986, 5.152, 2.565], [2.849, 0.207, 9.314], [2.957, 1.656, 3.962], [4.677, 8.951, 7.043], [10.918, 1.829, 8.813], [1.644, 9.856, 2.59], [1.337, 4.235, 2.471], [5.243, 2.856, 8.705], [1.156, 10.154, 5.977]]}}, "run_times": ["melt and quench on the learned potential PET-MAD-S 1.6 (with VASP's single points, to correct its pressure), 6 runs (96 to 99 atoms): 4,635 to 9,447 s each on 4 vCPUs (AMD EPYC).", "r²SCAN+rVV10 relaxation in VASP, 6 runs (96 to 99 atoms): 277 to 2,237 s each on 16 vCPUs (AMD EPYC, Intel Xeon).", "r²SCAN response to a field in VASP, 4 runs (96 to 99 atoms): 1,302 to 2,199 s each on 16 vCPUs (AMD EPYC, Intel Xeon).", "r²SCAN+rVV10 force constants in VASP, 4 runs (96 to 99 atoms): 519 to 772 s each on 16 vCPUs (AMD EPYC, Intel Xeon).", "r²SCAN+rVV10 elastic constants in VASP, 6 runs (96 to 99 atoms): 860 to 1,251 s each on 16 vCPUs (AMD EPYC, Intel Xeon).", "HSE06 levels in VASP, 4 runs (96 to 99 atoms): 177 to 342 s each on 16 vCPUs (AMD EPYC, Intel Xeon).", "r²SCAN optical spectrum in VASP, 4 runs (96 to 99 atoms): 544 to 957 s each on 16 vCPUs (AMD EPYC, Intel Xeon).", "r²SCAN response to a field in VASP (again, by damped steps, as the Born charges had missed their sum rule), 2 runs (96 to 99 atoms): 2,467 to 2,967 s each on 16 vCPUs (Intel Xeon)."]}